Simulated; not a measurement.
{"formula": "Ca3SeO6", "space_group": "R-3", "property": "lattice thermal conductivity", "of": {"temperature_K": 600}, "method": {"name": "the phonons' Boltzmann equation with three-phonon, four-phonon and isotope scattering, and wave-like tunnelling between branches, on forces from r²SCAN", "program": "The DFT code, phono3py 4.13 and FourPhonon 1.3, with our own scripts for the force constants", "known_error": "In our test of r²SCAN near 300 K on 44 crystals that are bonded in three dimensions, it lay typically 13% above single crystals' measured values and 50% above polycrystals', and one in ten was off by a factor of 2."}, "notes": ["The crystal is taken as perfectly ordered, and any mixing of its elements on one kind of site, as in a solid solution, would usually lower the conductivity, and greatly if their masses differ widely.", "The conductivity is a mean over directions, for the perfect lattice as it is at 0 K, whether or not that survives to this temperature.", "The force constants were fitted to the forces in 70 randomly displaced supercells, with Born charges found by perturbation theory with r²SCAN.", "The strongest bonds set the cubic forces' share, which says little of a loosely held atom.", "The carriers' medians are weighted by the heat that each mode carries, and that of the free path needn't be the product of the other two. These medians follow whichever modes still carry the heat, so more scattering can raise them.", "Branches are counted from the lowest at each wavevector.", "The phonons' mesh has 375 wavevectors, and a listed mode's share of the heat is that of all its equivalent wavevectors together. The modes nearest Γ also stand for the longer waves that the mesh misses, so their shares, and those of the lowest frequencies, depend on the mesh.", "Tunnelling between branches is in the conductivity, and is left out of the shares of the heat and of the medians.", "An element's sites are numbered in the order in which the structure lists them.", "Wavevectors q are in the reciprocal axes of the conventional cell.", "The remaining notes are on the crystal's structure and ground state.", "The gap in r²SCAN is typically 20 to 30% too narrow, by our tests."], "values": {"conductivity_W_per_m_K": 4.4, "conductivity_by_axis_W_per_m_K": {"a": 4.5, "b": 4.5, "c": 4.1}, "isotopically_pure_conductivity_W_per_m_K": 4.4, "conductivity_in_100_nm_grains_W_per_m_K": 3.4, "conductivity_by_axis_within_one_100_nm_grain_W_per_m_K": {"a": 3.5, "b": 3.5, "c": 3.0}, "frequency_below_which_heat_is_carried_in_100_nm_grains_cm-1": {"50%": 83, "90%": 182}, "percent_of_heat_by_the_lowest_three_branches_in_100_nm_grains": 75, "lattice_thermal_diffusivity_mm2_per_s": 1.5, "isochoric_heat_capacity_MJ_per_m3_K": 2.93, "heat_carriers": {"median_free_path_nm": 22, "median_speed_km_per_s": 3.5, "median_lifetime_ps": 5.8, "percent_of_heat_capacity_that_carries_half_the_heat": 0.63}, "frequency_below_which_heat_is_carried_cm-1": {"50%": 72, "90%": 161}, "percent_of_heat_by_frequency_cm-1": {"0 to 50": 25, "50 to 75": 30, "75 to 100": 15, "100 to 125": 12, "125 to 150": 6, "150 to 175": 4, "175 to 200": 2, "200 to 225": 2, "over 225": 4}, "percent_of_heat_by_branch": {"1": 26, "2": 27, "3": 28, "4": 4, "5": 2, "6": 2, "7 to 60": 11}, "modes_that_carry_the_most_heat": [{"branch": 3, "at": "q = (1/5, 0, 0)", "equivalent_wavevectors": 6, "frequency_cm-1": 61, "speed_km_per_s": 7.1, "lifetime_ps": 11, "percent_of_heat": 7.1}, {"branch": 2, "at": "q = (1/5, 0, 0)", "equivalent_wavevectors": 6, "frequency_cm-1": 35, "speed_km_per_s": 4.2, "lifetime_ps": 18, "percent_of_heat": 4.2}, {"branch": 3, "at": "q = (0, 1/5, 1/5)", "equivalent_wavevectors": 6, "frequency_cm-1": 73, "speed_km_per_s": 6.8, "lifetime_ps": 8.4, "percent_of_heat": 4.1}, {"branch": 1, "at": "q = (1/5, 0, 0)", "equivalent_wavevectors": 6, "frequency_cm-1": 28, "speed_km_per_s": 3.3, "lifetime_ps": 24, "percent_of_heat": 3.5}, {"branch": 3, "at": "q = (1/5, 0, 1/5)", "equivalent_wavevectors": 6, "frequency_cm-1": 72, "speed_km_per_s": 6.7, "lifetime_ps": 6.9, "percent_of_heat": 3.2}, {"branch": 3, "at": "q = (0, 0, 1/5)", "equivalent_wavevectors": 2, "frequency_cm-1": 41, "speed_km_per_s": 6.5, "lifetime_ps": 20, "percent_of_heat": 2.7}, {"branch": 2, "at": "q = (1/5, 0, 1/5)", "equivalent_wavevectors": 6, "frequency_cm-1": 42, "speed_km_per_s": 4.0, "lifetime_ps": 14, "percent_of_heat": 2.5}, {"branch": 1, "at": "q = (1/5, 0, 1/5)", "equivalent_wavevectors": 6, "frequency_cm-1": 37, "speed_km_per_s": 3.6, "lifetime_ps": 17, "percent_of_heat": 2.4}], "heat_capacity_weighted_anharmonic_linewidth_percent_of_frequency": 3.4, "cubic_forces_at_classical_thermal_displacements_percent_of_harmonic": 17, "four_phonon_percent_of_heat_carrying_phonons_scattering": 6, "tunnelling_percent_of_conductivity": 14}, "structure": {"cell": {"a": 9.181, "c": 10.778}, "sites": [["Ca", "18f", 0.0391, 0.2689, 0.2072], ["Se", "3a", 0, 0, 0], ["Se", "3b", 0, 0, 0.5], ["O", "18f", 0.026, 0.1716, 0.9016], ["O", "18f", 0.0264, 0.1768, 0.4063]], "relaxed_in": "r²SCAN", "starting_structure": "a calculated one from the Alexandria database"}, "ground_state": {"method": "r²SCAN", "program": "dft", "energy_above_hull_meV_per_atom": 28, "magnetic_order": "none"}, "notes_on_the_results": {"notes": ["The conductivity would be 5% higher without four-phonon scattering, and unchanged in the relaxation-time approximation.", "Our own correction for the longest sound waves, which phono3py's mesh samples poorly, gives 13% of the conductivity.", "The grains' walls are taken to scatter every phonon. The conductivity in grains includes 0.63 W/(m K) of tunnelling, which was calculated again with the walls' scattering added to the modes' widths. The values by axis within one grain include tunnelling.", "Tunnelling isn't calculated again for the mean values without four-phonon scattering and with one isotope of each element, but is held at 0.63 W/(m K).", "By the fitted force constants, the lowest optical mode at Γ is 144 cm⁻¹, with 39% of its kinetic energy on Se (23% on Se1 and 16% on Se2), 33% on Ca and 28% on O (18% on O1); and the lowest mode of the waves that double the cell, at q = (1/2, 0, 1/2), is 88 cm⁻¹, with 43% of its kinetic energy on Ca, 30% on O (25% on O2) and 27% on Se (27% on Se2). A mode can be low because its atoms are heavy, so these shares needn't show which atom is held most loosely.", "A separate calculation of its harmonic spectrum, by frozen waves, found no imaginary mode at its own wavevectors.", "The remaining notes are on the crystal's structure and ground state.", "Another structure of this formula, one built by analogy with a form of Ca₃TeO₆, in space group P2_1/c, lies 18 meV per atom below the crystal."]}, "run_times": {"this_property": ["Drawing of randomly displaced supercells: 2 s on 4 vCPUs (AMD EPYC).", "r²SCAN single point, 68 runs: from 7 s (80 atoms, 4 k-points) to 24 s (100 atoms, 2×2×2 k-mesh) on 16 vCPUs, summing to 14 min.", "r²SCAN single point, 6 runs (60 atoms, 4 k-points): 12 to 15 s each on 4 vCPUs (AMD EPYC), summing to 83 s.", "r²SCAN DFPT permittivity and Born charges with their ground state (20 atoms, 54 k-points, further k-points of its own for the field's response): 13 s on 16 vCPUs (AMD EPYC).", "phono3py and FourPhonon, phonon Boltzmann transport with three-phonon scattering and randomly sampled four-phonon processes, after a fit of force constants to given forces (20 atoms, 375 three-phonon q-points): 9.1 min on 16 vCPUs (AMD EPYC).", "Together these used 6.4 vCPU-hours."]}}